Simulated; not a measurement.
{"formula": "MgPtTe2", "space_group": "Immm", "property": "relaxed structure and formation energy", "method": {"name": "r²SCAN+rVV10", "program": "our DFT code", "known_error": "On layered crystals in our tests, it missed measured formation enthalpies by 0.08 eV per atom and volumes by 1.9% on average. Its competing phases and elements may have used any of our builds. Put on one zero, their energies agreed within 0.13 meV per atom in nine of ten, but about one magnetic run in fifty ended in another state."}, "notes": ["A learned potential took the relaxation's first steps, and DFT finished it. No distortion of lower symmetry was looked for, except any that an order of spins or orbitals brings, so the crystal may be unstable against one.", "The values with spin–orbit coupling rest on a further run, with no atom moved. All the others leave it out. In our tests on six compounds, our DFT code and VASP differed by 0.01 eV per atom on average in the coupling's effect on the formation energy.", "The hull is built from a list of measured and predicted phases of these elements, in the same method. Most of those were relaxed by a learned potential and then loosely by DFT, which in a few left the potential's cell as it was.", "In our tests the cohesive energies of 22 transition metals missed by 0.4 eV per atom on average, and a compound carries its elements' errors in proportion.", "The states at the Fermi level are averaged over about 0.1 eV.", "The formation energy is relative to hcp Mg, fcc Pt and trigonal Te.", "Our list of phases has no other structure of this formula, so none was compared."], "values": {"formation_energy_eV_per_atom": -0.601, "energy_above_hull_meV_per_atom": 111, "cohesive_energy_eV_per_atom": 3.84, "band_gap_eV": 0.0, "states_at_fermi_level_per_eV_per_atom": 0.12, "unenhanced_sommerfeld_coefficient_mJ_per_K2_per_mol_of_atoms": 0.28, "density_g_per_cm3": 7.33, "volume_Å3_per_atom": 26.87, "magnetic_order": "none", "formation_energy_with_spin_orbit_eV_per_atom": -0.575, "band_gap_with_spin_orbit_eV": 0.0, "states_at_fermi_level_with_spin_orbit_per_eV_per_atom": 0.14, "dimensions_of_bonding": 2, "is_polar": false, "nearest_neighbours_Å": {"Pt–Te": 2.67, "Mg–Te": 2.87}, "neighbours": {"Mg": "4 Te at 2.87 Å and 4 Pt at 2.94 Å", "Pt": "4 Te at 2.67 Å and 4 Mg at 2.94 Å", "Te": "2 Pt at 2.67 Å and 2 Mg at 2.87 Å"}, "shortest_distances_of_other_pairs_Å": {"Mg–Mg": 3.89, "Pt–Pt": 3.89}, "lowest_mixture_of_other_formulas": [{"formula": "MgTe", "space_group": "P6_3mc", "share_of_atoms": 0.455, "formation_energy_eV_per_atom": -1.029, "structure_is_from": "the Materials Project"}, {"formula": "Pt2Te3", "space_group": "R-3m", "share_of_atoms": 0.455, "formation_energy_eV_per_atom": -0.415, "structure_is_from": "the Materials Project"}, {"formula": "MgPt3", "space_group": "Pm-3m", "share_of_atoms": 0.091, "formation_energy_eV_per_atom": -0.605, "structure_is_from": "the Materials Project"}], "energy_above_that_mixture_meV_per_atom": 111}, "structure": {"cell": {"a": 3.889, "b": 4.42, "c": 12.504}, "sites": [["Mg", "2a", 0, 0, 0], ["Pt", "2c", 0.5, 0.5, 0], ["Te", "4j", 0.5, 0, 0.3533]], "relaxed_in": "r²SCAN+rVV10", "before_relaxation": {"source": "a calculated one from the Alexandria database", "space_group": "Immm", "cell": {"a": 3.925, "b": 4.479, "c": 12.935}, "sites": [["Mg", "2a", 0, 0, 0], ["Pt", "2c", 0.5, 0.5, 0], ["Te", "4j", 0.5, 0, 0.3573]]}}, "notes_on_the_results": {"notes": ["Through its 4 Te, Mg shares edges with 2 Mg and 4 Pt. Through its 4 Te, Pt shares edges with 4 Mg and 2 Pt.", "The strongest bonds, judged by their lengths, form layers, and the shortest contact between those is Te–Te at 3.92 Å.", "No lower state came from starting with parallel spins.", "It has no gap, as the valence and conduction bands overlap, by at least 0.61 eV.", "With spin–orbit coupling it has no gap, as the valence and conduction bands overlap by at least 0.64 eV. Without it there is none, as they overlap by at least 0.61 eV. The two overlaps come from different k-points, so a change in them needn't all be the coupling's."]}, "run_times": {"relaxation_and_ground_state": ["The learned potential PET-MAD, first guess at the structure, which DFT may not use (4 atoms): 17 s on 4 vCPUs (AMD EPYC).", "Our DFT code, r²SCAN+rVV10 single point, 4 runs (4 atoms): from 4 s (288 k-points, light settings) to 6 s (288 k-points, spin-polarised, light settings) on 4 vCPUs (AMD EPYC), summing to 21 s.", "Our DFT code, r²SCAN+rVV10 relaxation (4 atoms, 392 k-points, 8 steps): 11 s on 4 vCPUs (AMD EPYC).", "Our DFT code, r²SCAN+rVV10 relaxation (4 atoms, 1,944 k-points, 5 steps): 14 s on 16 vCPUs (AMD EPYC).", "Our DFT code, r²SCAN+rVV10 single point with band energies, 2 runs (4 atoms, 400 k-points): 5 s (bands at 306 k-points) and 10 s (bands at 1,130 k-points) on 16 vCPUs.", "Our DFT code, r²SCAN+rVV10 single point with band energies (4 atoms, 400 k-points, bands at 9 k-points): 6 s on 4 vCPUs (AMD EPYC).", "Our DFT code, r²SCAN+rVV10 single point with density of states (4 atoms, 1,875 k-points): 14 s on 16 vCPUs (Intel Xeon).", "Our DFT code, r²SCAN+rVV10+SOC single point with density of states (4 atoms, 1,875 k-points): 43 s on 16 vCPUs (Intel Xeon).", "Our DFT code, r²SCAN+rVV10+SOC single point with band energies (4 atoms, 1,875 k-points, bands at 11 k-points): 21 s on 16 vCPUs (Intel Xeon).", "Together these used 32 vCPU-minutes."]}}